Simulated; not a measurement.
{"property": "energy of a planar fault", "host": "ZnTe", "host_structure": "zinc-blende", "fault": "intrinsic stacking fault on (1 1 1)", "series": ["The intrinsic stacking fault on (1 1 1) in zinc-blende crystals", "Planar faults in zinc-blende ZnTe"], "definition": "The energy is the excess over the perfect crystal, for each unit of the fault's area.", "method": "r²SCAN, with plane waves and PAW, in a periodic cell of 28 atoms with no vacuum, and one fault in its 49 Å. The stacking defines the structure, so none was searched for. The atoms and the cell relaxed along the normal, keeping the threefold symmetry. The plane waves faded out smoothly about a cutoff of 360 eV, with Gaussian smearing of 0.01 eV, and energies are taken to zero width. It was relaxed on 6×6×1 k-points, and its energy is on 11×11×1. The DFT code's search for lower electronic states ran on each final structure, and included magnetic ones. HSE06, PBEsol and LDA repeated it as single points on r²SCAN's structures, at 300, 300 and 300 eV. The structures were scaled by 0.992 for PBEsol and 0.981 for LDA, which brings the pure host to that functional's own volume. HSE06 took the coarser mesh, and its energies add r²SCAN's change from that to the finer one. TASK gave band edges alone. There is no spin–orbit coupling, and no vibration or temperature. Neighbours are listed out to 3.23 Å, or to 1.22 times the nearest one's distance if that is more.", "known_errors": "Against measured intrinsic, I2 and single Shockley faults in 20 semiconductors, the median error was 10% (6 mJ/m²) in r²SCAN, 11% in HSE06, 18% in PBEsol and 29% in LDA. r²SCAN missed by a factor of 1.7 to 4.6 in ZnO, where it was low, and in GaN, InN, BeO, ZnS and ZnSe, where it was high. Other stackings' energies weren't checked. Cells half as long again moved 14 faults' energies by 1.2 mJ/m² (0.5%) on average, and at most by 9 (2.5%).", "fault_energy_mJ_per_m2": {"r2SCAN": 22.8, "HSE06": 17.9, "PBEsol": 22.0, "LDA": 24.3}, "agreement": "The methods agree on the sign. They span 6.4, or 29% of their mean size.", "beyond_DFT": {"about": "The random-phase approximation on r²SCAN's orbitals, in the DFT code, for unrelaxed and evenly spaced layers in a cell of 16 atoms, on 8×8×1 k-points, at 570 eV with screening to 300. The estimate adds its difference from r²SCAN there to r²SCAN's relaxed energy. On 19 measured faults such estimates had a median error of 16% (4 mJ/m²), against about 10% for r²SCAN.", "in_that_cell_mJ_per_m2": {"r2SCAN": 23.5, "RPA": 18.0}, "RPA_estimate_mJ_per_m2": 17.2}, "band_edges": {"about": "These are one-electron levels of the repeated cell, with no exciton. Each shift is from the perfect crystal's edge, aligned by the atoms' potentials midway between faults, and a narrowing over the gap means that the bands overlap. r²SCAN looked for the edges at the crystal's valleys and along lines of the plane's zone, and the other functionals took its best k-points, which are in the cell's first two reciprocal vectors. A share is a level's within 4 Å of a fault's middle, where 21% of the atoms lie. A level that the fault binds weakly or repels depends on the faults' spacing, and on the field that their steps of potential leave between them. A shift away from the gap comes from the repetition, and a lone fault has none. Against 12 measured falls of an exciton's energy at stacking faults, HSE06's narrowing had a median error of 23% (0.03 eV). It was within 15% for six of seven faults in 4H-SiC and 78% too large for the (4,1) fault, and 31 to 52% too small in GaN, ZnO and GaAs. Other boundaries' levels weren't checked. Cells half as long again moved five narrowings by 0.02 eV (14%) on average, and more than doubled 3C-SiC's, which is polar.", "HSE06": {"perfect_gap_eV": 2.238, "narrowing_eV": 0.0, "last_filled_level": {"shift_eV": 0.008, "share_near_a_fault": 0.36, "k_in_the_plane": [0.0, 0.0]}, "first_empty_level": {"shift_eV": 0.007, "share_near_a_fault": 0.18, "k_in_the_plane": [0.0, 0.0]}}, "r2SCAN": {"perfect_gap_eV": 1.797, "narrowing_eV": 0.0, "last_filled_level": {"shift_eV": 0.009, "share_near_a_fault": 0.34, "k_in_the_plane": [0.0, 0.0]}, "first_empty_level": {"shift_eV": 0.008, "share_near_a_fault": 0.18, "k_in_the_plane": [0.0, 0.0]}}, "TASK": {"perfect_gap_eV": 2.664, "narrowing_eV": -0.001, "last_filled_level": {"shift_eV": 0.007, "share_near_a_fault": 0.32, "k_in_the_plane": [0.0, 0.0]}, "first_empty_level": {"shift_eV": 0.008, "share_near_a_fault": 0.17, "k_in_the_plane": [0.0, 0.0]}}, "agreement_on_the_narrowing": "Every method is within 0.01 of zero."}, "rise_in_an_electron's_potential_energy_across_the_fault_towards_the_cation_face_eV": {"r2SCAN": -0.018, "HSE06": -0.014, "PBEsol": -0.022, "LDA": -0.029}, "at_the_fault_r2SCAN": {"energy_for_each_cell_of_the_plane_meV": 23.0, "area_of_that_cell_ang2": 16.19, "on_the_coarser_mesh_mJ_per_m2": 22.6, "expansion_along_the_normal_ang": 0.035, "before_relaxing_mJ_per_m2": 23.5, "layers_by_cubic_or_hexagonal_stacking": "cccccchhcccccc", "nearest_inequivalent_atoms": [{"element": "Te", "height_ang": -3.99, "stacking": "cubic", "neighbours_ang": "4 Zn at 2.648", "bader_charge_e": -0.61}, {"element": "Zn", "height_ang": -3.1, "stacking": "hexagonal", "neighbours_ang": "3 Te at 2.649, 1 Te at 2.656", "bader_charge_e": 0.61}, {"element": "Te", "height_ang": -0.45, "stacking": "hexagonal", "neighbours_ang": "3 Zn at 2.651, 1 Zn at 2.656", "bader_charge_e": -0.61}, {"element": "Zn", "height_ang": 0.45, "stacking": "hexagonal", "neighbours_ang": "4 Te at 2.652", "bader_charge_e": 0.61}, {"element": "Te", "height_ang": 3.1, "stacking": "hexagonal", "neighbours_ang": "3 Zn at 2.649, 1 Zn at 2.655", "bader_charge_e": -0.61}, {"element": "Zn", "height_ang": 3.99, "stacking": "cubic", "neighbours_ang": "4 Te at 2.648", "bader_charge_e": 0.61}]}, "perfect_crystal_r2SCAN": {"space_group": "F-43m (216)", "unstrained_cell_to_which_the_indices_refer": {"a_ang": 6.114, "b_ang": 6.114, "c_ang": 6.114, "alpha": 90.0, "beta": 90.0, "gamma": 90.0}, "bulk_modulus_at_fixed_shape_and_sites_GPa": 50, "unstrained_gap_eV": 1.8, "atoms": [{"element": "Te", "neighbours_ang": "4 Zn at 2.648", "bader_charge_e": -0.61}, {"element": "Zn", "neighbours_ang": "4 Te at 2.648", "bader_charge_e": 0.61}]}, "structure_r2SCAN": {"space_group": "P3m1 (156)", "cell_ang": [[4.323, 0.0, 0.0], [2.162, 3.744, 0.0], [0.0, 0.0, 49.457]], "atoms_ang": ["Zn 0.000 0.000 -0.018", "Te 0.000 0.000 2.630", "Zn 4.323 2.496 3.513", "Te 4.323 2.496 6.160", "Zn 2.162 1.248 7.043", "Te 2.162 1.248 9.690", "Zn 0.000 0.000 10.573", "Te 0.000 0.000 13.220", "Zn 4.323 2.496 14.103", "Te 4.323 2.496 16.751", "Zn 2.162 1.248 17.633", "Te 2.162 1.248 20.280", "Zn 0.000 0.000 21.168", "Te 0.000 0.000 23.824", "Zn 2.162 1.248 24.717", "Te 2.162 1.248 27.372", "Zn 0.000 0.000 28.259", "Te 0.000 0.000 30.905", "Zn 4.323 2.496 31.788", "Te 4.323 2.496 34.435", "Zn 2.162 1.248 35.318", "Te 2.162 1.248 37.965", "Zn 0.000 0.000 38.848", "Te 0.000 0.000 41.495", "Zn 4.323 2.496 42.378", "Te 4.323 2.496 45.026", "Zn 2.162 1.248 45.909", "Te 2.162 1.248 48.556"]}, "run_times": ["r²SCAN relaxation of the perfect crystal, in the DFT code (2 atoms): 9 s on 8 vCPUs (AMD EPYC).", "r²SCAN relaxation of a fault, with single points of it and of the perfect crystal, in the DFT code (28 atoms): 115 s on 16 vCPUs (AMD EPYC).", "HSE06 single points on r²SCAN's structures, in the DFT code (28 atoms): 26 s on one H100.", "PBEsol search for the perfect crystal's volume, in the DFT code (2 atoms): 5 s on 8 vCPUs (AMD EPYC).", "PBEsol single points on r²SCAN's structures, in the DFT code (28 atoms): 40 s on 16 vCPUs (AMD EPYC).", "LDA search for the perfect crystal's volume, in the DFT code (2 atoms): 3 s on 8 vCPUs (AMD EPYC).", "LDA single points on r²SCAN's structures, in the DFT code (28 atoms): 43 s on 16 vCPUs (AMD EPYC).", "TASK single points on r²SCAN's structures, in the DFT code (28 atoms): 132 s on 16 vCPUs (AMD EPYC).", "r²SCAN single points with the RPA's energy, on short unrelaxed cells, in the DFT code (16 atoms): 54 s on one H200."]}